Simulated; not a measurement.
{"formula": "Mg6RhGa12", "space_group": "R-3", "property": "Bader charges", "method": {"name": "r²SCAN, with Bader's analysis of the density", "program": "our DFT code", "known_error": "In our tests on over 100 crystals, our DFT code's and VASP's mean charges of an element differed by 0.01 e in the median, and by about 0.3 e at most, in perchlorates, where our DFT code's match a calculation with all the electrons."}, "notes": ["A Bader charge is not an oxidation state: in a salt it's usually smaller, and in an alloy it also counts how the atoms share the space.", "Our own script averages the atoms' charges, and gives any maximum of the density on a bond between two like atoms of a non-metal or metalloid to those atoms.", "Electrons between the atoms, as in an electride, count as an atom's unless the density has a maximum there."], "values": {"mean_charges_e": {"Mg": 1.56, "Rh": -1.42, "Ga": -0.66}, "mean_basin_volumes_Å3": {"Mg": 6.5, "Rh": 24.1, "Ga": 23.2}}, "structure": {"cell": {"a": 10.593, "c": 10.539}, "sites": [["Mg", "18f", 0.022, 0.4247, 0.7182], ["Rh", "3a", 0, 0, 0], ["Ga", "18f", 0.0587, 0.1854, 0.8161], ["Ga", "18f", 0.0551, 0.8646, 0.4007]], "relaxed_in": "r²SCAN", "starting_structure": "a calculated one from the Alexandria database"}, "ground_state": {"method": "r²SCAN", "program": "our DFT code", "energy_above_hull_meV_per_atom": 113, "magnetic_order": "none"}, "run_times": {"this_property": ["Our DFT code, r²SCAN single point with Bader charges (19 atoms, 275 k-points): 35 s on 16 vCPUs (Intel Xeon)."]}}